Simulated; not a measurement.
{"formula": "ZnWO4", "space_group": "P2/c", "property": "sound speeds, the Debye temperature, and rough estimates of the thermal conductivity", "method": {"name": "Christoffel's equation for sound, starting from the crystal as relaxed in MS2", "program": "VASP 6.6.1", "run_in": "MS2", "by_quantity": ["Debye temperature, longitudinal speed of sound, transverse speed of sound: MS2, from the elastic constants"], "in_general": "The elastic constants, from strained cells in the ground state's own method, give the speeds and the Debye temperature. Cahill's model gives the conductivity of a glass, and Slack's formula a rough one for the crystal, with no scattering calculated and the anharmonicity guessed from Poisson's ratio. In our test on 51 measured crystals, with r²SCAN's elastic constants, Slack's was typically off by a factor of 2.6, either way. The ground state's own program gives the stresses. Our own scripts fit the elastic constants to them, and apply the published formulas."}, "structure": {"cell": {"a": 4.667, "b": 5.718, "c": 4.897, "beta": 90.77}, "sites": [["Zn", "2e", 0, 0.1806, 0.25], ["W", "2f", 0.5, 0.6818, 0.25], ["O", "4g", 0.2429, 0.124, 0.5959], ["O", "4g", 0.2827, 0.3948, 0.0641]], "relaxed_in": "MS2", "starting_structure": "a measured one from the Crystallography Open Database"}, "values": {"longitudinal_sound_speed_of_a_polycrystal_in_km/s": 5.36, "shear_sound_speed_of_a_polycrystal_in_km/s": 2.59, "Debye_mean_of_the_sound_speeds_in_km/s": 2.88, "highest_sound_speed_in_any_direction_in_km/s": 6.12, "lowest_sound_speed_in_any_direction_in_km/s": 1.81, "acoustic_impedance_of_a_polycrystal_in_MRayl": 42.7, "Debye_temperature_from_the_elastic_constants_in_K": 387, "least_lattice_thermal_conductivity_at_300_K_by_Cahill's_model_in_W/(m_K)": 1.04, "lattice_thermal_conductivity_at_300_K_by_Slack's_formula_in_W/(m_K)": 2.9}, "notes_on_the_results": {"notes": ["Sound, from the elastic constants by VASP's MS2: in a polycrystal 5.36 km/s lengthwise and 2.59 in shear, from a bulk modulus of 158 GPa, a shear modulus of 53.3 GPa and a density of 7.96 g/cm³. Its acoustic impedance is 42.7 MRayl.", "The three waves' speeds in km/s are 5.47, 2.87 and 1.81 along a; 5.10, 2.90 and 1.81 along b; 6.08, 2.90 and 2.88 along c. Over all directions they range from 1.81 to 6.12.", "Debye temperature: 387 K, from a mean speed of 2.88 km/s, which is over the single crystal's directions and weights the slowest waves most.", "Cahill's model gives 1.04 W/(m K) at 300 K for the conductivity that its lattice would have as a glass, which is roughly the least that it could have.", "Slack's formula gives 2.9 W/(m K) at 300 K, for 12 atoms in the primitive cell and a Grüneisen parameter of 2.12, which is only guessed from Poisson's ratio, 0.35. No scattering of phonons was calculated."]}, "run_times": {"this_calculation": ["The learned potential PET-OMat, finite-difference Hessian to precondition DFT's relaxation, 9 runs (12 atoms): 10 to 11 s each on 4 vCPUs (AMD EPYC), summing to 94 s.", "VASP, MS2 relaxation in a fixed cell for the elastic constants, 9 runs (12 atoms, 150 k-points): from 5.3 min (3 steps) to 38 min (6 steps) on 16 vCPUs, summing to 2.2 h.", "Together these used 36 vCPU-hours."]}}